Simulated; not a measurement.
{"formula": "K2ZnCl4", "space_group": "Pnma", "property": "infrared spectrum", "method": {"name": "r²SCAN+rVV10, from the harmonic vibrations at Γ and the Born charges, with the response to a field in r²SCAN", "program": "dft", "known_error": "In our tests of r²SCAN on 200 measured infrared and Raman lines of 41 crystals, half of the frequencies were within 1.6% and nine in ten within 7%, soft ones worst, but no intensity was compared with a measurement."}, "notes": ["By symmetry, the optical modes are 13Ag + 8B1g + 13B2g + 8B3g, seen in Raman spectra alone; 12B1u + 7B2u + 12B3u, seen in infrared spectra alone; and 8Au, seen in neither.", "Only a few kinds of bond are examined in naming a mode's motion, so it may also stretch others.", "The lines are at their harmonic, transverse frequencies, and a negative one is imaginary. Stability away from Γ wasn't calculated. Intensities are areas, averaged over directions and for a mole of the formula as it's written. A relative one has the largest as 100, and is null where symmetry forbids the line. Brackets give the direction of the field that is absorbed. Only the main shares of the kinetic energy are given.", "The remaining notes are on the crystal's structure and ground state.", "A real form can lie above another if it is made at high pressure or temperature. DFT can also misrank two forms, as r²SCAN puts rutile above anatase, and hcp Co above bcc.", "The gap of a halide in r²SCAN+rVV10 is typically 25 to 35% too narrow, by our tests."], "caution": "Some of these results are doubtful; see the notes after them.", "structure": {"cell": {"a": 8.831, "b": 7.013, "c": 12.403}, "sites": [["K", "4c", 0.0192, 0.25, 0.1785], ["K", "4c", 0.3845, 0.25, 0.9303], ["Zn", "4c", 0.2838, 0.25, 0.5747], ["Cl", "4c", 0.0362, 0.25, 0.9204], ["Cl", "4c", 0.1861, 0.25, 0.4052], ["Cl", "8d", 0.1775, 0.5062, 0.6538]], "relaxed_in": "r²SCAN+rVV10", "starting_structure": "a calculated one from the Materials Project"}, "values": {"infrared_active_lines": 31, "strongest_line_cm-1": null, "as_calculated_for_the_unstable_structure": {"strongest_line_cm-1": 293, "its_intensity_km_per_mol": 118, "total_intensity_km_per_mol": 764, "highest_polar_longitudinal_frequency_cm-1": 342, "lines": [{"frequency_cm-1": -35, "symmetry": "Au", "relative_intensity": null, "raman_active": false, "kinetic_energy": "Cl 79%, K 19%", "motion": "turns ZnCl₄ groups"}, {"frequency_cm-1": -32, "symmetry": "B3g", "relative_intensity": null, "raman_active": true, "kinetic_energy": "Cl 93%", "motion": "turns ZnCl₄ groups"}, {"frequency_cm-1": -9, "symmetry": "B1g", "relative_intensity": null, "raman_active": true, "kinetic_energy": "Cl 73%, K 27%", "motion": "turns ZnCl₄ groups"}, {"frequency_cm-1": 6, "symmetry": "B2u (∥ b)", "relative_intensity": 37, "raman_active": false, "kinetic_energy": "Cl 78%, K 22%", "motion": "turns ZnCl₄ groups"}, {"frequency_cm-1": 19, "symmetry": "B3g", "relative_intensity": null, "raman_active": true, "kinetic_energy": "Cl 61%, K 39%", "motion": "turns ZnCl₄ groups"}, {"frequency_cm-1": 25, "symmetry": "Au", "relative_intensity": null, "raman_active": false, "kinetic_energy": "K 45%, Cl 44%"}, {"frequency_cm-1": 28, "symmetry": "B2u (∥ b)", "relative_intensity": 13, "raman_active": false, "kinetic_energy": "Cl 78%, K 22%", "motion": "turns ZnCl₄ groups"}, {"frequency_cm-1": 32, "symmetry": "B1u (∥ c)", "relative_intensity": 0, "raman_active": false, "kinetic_energy": "Cl 51%, Zn 26%, K 23%", "motion": "shifts ZnCl₄ groups"}, {"frequency_cm-1": 37, "symmetry": "B1g", "relative_intensity": null, "raman_active": true, "kinetic_energy": "Cl 41%, K 35%, Zn 24%"}, {"frequency_cm-1": 43, "symmetry": "Ag", "relative_intensity": null, "raman_active": true, "kinetic_energy": "Cl 73%, K 16%", "motion": "turns ZnCl₄ groups"}, {"frequency_cm-1": 50, "symmetry": "B3u (∥ a)", "relative_intensity": 2, "raman_active": false, "kinetic_energy": "K 66%, Cl 32%"}, {"frequency_cm-1": 55, "symmetry": "B2g", "relative_intensity": null, "raman_active": true, "kinetic_energy": "K 43%, Cl 43%"}, {"frequency_cm-1": 56, "symmetry": "B3g", "relative_intensity": null, "raman_active": true, "kinetic_energy": "Cl 57%, Zn 38%", "motion": "shifts ZnCl₄ groups"}, {"frequency_cm-1": 57, "symmetry": "Au", "relative_intensity": null, "raman_active": false, "kinetic_energy": "Cl 48%, K 41%"}, {"frequency_cm-1": 58, "symmetry": "Ag", "relative_intensity": null, "raman_active": true, "kinetic_energy": "Cl 48%, Zn 38%", "motion": "shifts ZnCl₄ groups"}, {"frequency_cm-1": 61, "symmetry": "B1g", "relative_intensity": null, "raman_active": true, "kinetic_energy": "Cl 79%"}, {"frequency_cm-1": 63, "symmetry": "B2g", "relative_intensity": null, "raman_active": true, "kinetic_energy": "Cl 46%, Zn 39%", "motion": "shifts ZnCl₄ groups"}, {"frequency_cm-1": 64, "symmetry": "Ag", "relative_intensity": null, "raman_active": true, "kinetic_energy": "K 82%"}, {"frequency_cm-1": 65, "symmetry": "B2u (∥ b)", "relative_intensity": 6, "raman_active": false, "kinetic_energy": "K 68%, Cl 28%"}, {"frequency_cm-1": 67, "symmetry": "B1u (∥ c)", "relative_intensity": 15, "raman_active": false, "kinetic_energy": "K 68%, Cl 26%"}, {"frequency_cm-1": 68, "symmetry": "Au", "relative_intensity": null, "raman_active": false, "kinetic_energy": "Cl 67%, K 31%"}, {"frequency_cm-1": 74, "symmetry": "B2g", "relative_intensity": null, "raman_active": true, "kinetic_energy": "K 59%, Zn 23%, Cl 18%"}, {"frequency_cm-1": 75, "symmetry": "B3g", "relative_intensity": null, "raman_active": true, "kinetic_energy": "K 85%, Cl 15%"}, {"frequency_cm-1": 76, "symmetry": "B3u (∥ a)", "relative_intensity": 1, "raman_active": false, "kinetic_energy": "Cl 75%"}, {"frequency_cm-1": 78, "symmetry": "B1g", "relative_intensity": null, "raman_active": true, "kinetic_energy": "K 63%, Cl 33%"}, {"frequency_cm-1": 79, "symmetry": "Ag", "relative_intensity": null, "raman_active": true, "kinetic_energy": "Cl 47%, K 28%, Zn 26%"}, {"frequency_cm-1": 80, "symmetry": "Au", "relative_intensity": null, "raman_active": false, "kinetic_energy": "K 49%, Cl 49%"}, {"frequency_cm-1": 80, "symmetry": "B3u (∥ a)", "relative_intensity": 0, "raman_active": false, "kinetic_energy": "Zn 41%, K 30%, Cl 28%"}, {"frequency_cm-1": 82, "symmetry": "B2g", "relative_intensity": null, "raman_active": true, "kinetic_energy": "Cl 65%, K 23%", "motion": "turns ZnCl₄ groups"}, {"frequency_cm-1": 86, "symmetry": "B3g", "relative_intensity": null, "raman_active": true, "kinetic_energy": "K 56%, Cl 44%"}, {"frequency_cm-1": 87, "symmetry": "B1g", "relative_intensity": null, "raman_active": true, "kinetic_energy": "Cl 57%, K 43%"}, {"frequency_cm-1": 88, "symmetry": "B2u (∥ b)", "relative_intensity": 29, "raman_active": false, "kinetic_energy": "Cl 53%, K 46%"}, {"frequency_cm-1": 89, "symmetry": "B1u (∥ c)", "relative_intensity": 7, "raman_active": false, "kinetic_energy": "Cl 72%, K 20%", "motion": "turns ZnCl₄ groups"}, {"frequency_cm-1": 93, "symmetry": "Ag", "relative_intensity": null, "raman_active": true, "kinetic_energy": "Cl 55%, K 42%"}, {"frequency_cm-1": 104, "symmetry": "Au", "relative_intensity": null, "raman_active": false, "kinetic_energy": "Cl 82%", "motion": "bends ZnCl₄ groups"}, {"frequency_cm-1": 104, "symmetry": "B2u (∥ b)", "relative_intensity": 20, "raman_active": false, "kinetic_energy": "Cl 93%", "motion": "bends ZnCl₄ groups"}, {"frequency_cm-1": 106, "symmetry": "B3u (∥ a)", "relative_intensity": 2, "raman_active": false, "kinetic_energy": "K 57%, Cl 36%"}, {"frequency_cm-1": 108, "symmetry": "B2g", "relative_intensity": null, "raman_active": true, "kinetic_energy": "Cl 59%, K 38%", "motion": "bends ZnCl₄ groups"}, {"frequency_cm-1": 110, "symmetry": "B1g", "relative_intensity": null, "raman_active": true, "kinetic_energy": "Cl 95%", "motion": "bends ZnCl₄ groups"}, {"frequency_cm-1": 112, "symmetry": "B3u (∥ a)", "relative_intensity": 6, "raman_active": false, "kinetic_energy": "K 55%, Cl 34%"}, {"frequency_cm-1": 112, "symmetry": "Ag", "relative_intensity": null, "raman_active": true, "kinetic_energy": "K 80%"}, {"frequency_cm-1": 115, "symmetry": "B1u (∥ c)", "relative_intensity": 1, "raman_active": false, "kinetic_energy": "K 42%, Cl 36%, Zn 22%"}, {"frequency_cm-1": 116, "symmetry": "B3g", "relative_intensity": null, "raman_active": true, "kinetic_energy": "Cl 90%", "motion": "bends ZnCl₄ groups"}, {"frequency_cm-1": 120, "symmetry": "Au", "relative_intensity": null, "raman_active": false, "kinetic_energy": "Cl 64%, Zn 32%", "motion": "bends ZnCl₄ groups"}, {"frequency_cm-1": 120, "symmetry": "B1u (∥ c)", "relative_intensity": 77, "raman_active": false, "kinetic_energy": "K 54%, Cl 42%"}, {"frequency_cm-1": 123, "symmetry": "B2u (∥ b)", "relative_intensity": 6, "raman_active": false, "kinetic_energy": "Cl 54%, Zn 36%", "motion": "bends ZnCl₄ groups"}, {"frequency_cm-1": 125, "symmetry": "B2g", "relative_intensity": null, "raman_active": true, "kinetic_energy": "Cl 69%, K 20%", "motion": "bends ZnCl₄ groups"}, {"frequency_cm-1": 126, "symmetry": "Ag", "relative_intensity": null, "raman_active": true, "kinetic_energy": "Cl 49%, K 35%, Zn 16%"}, {"frequency_cm-1": 128, "symmetry": "B3g", "relative_intensity": null, "raman_active": true, "kinetic_energy": "Cl 73%, Zn 25%", "motion": "bends ZnCl₄ groups"}, {"frequency_cm-1": 129, "symmetry": "B2g", "relative_intensity": null, "raman_active": true, "kinetic_energy": "K 58%, Cl 33%"}, {"frequency_cm-1": 129, "symmetry": "B1u (∥ c)", "relative_intensity": 6, "raman_active": false, "kinetic_energy": "Cl 51%, Zn 32%, K 17%", "motion": "bends ZnCl₄ groups"}, {"frequency_cm-1": 131, "symmetry": "B1g", "relative_intensity": null, "raman_active": true, "kinetic_energy": "Cl 55%, Zn 26%, K 19%", "motion": "bends ZnCl₄ groups"}, {"frequency_cm-1": 133, "symmetry": "B1u (∥ c)", "relative_intensity": 0, "raman_active": false, "kinetic_energy": "K 61%, Cl 38%"}, {"frequency_cm-1": 134, "symmetry": "B3u (∥ a)", "relative_intensity": 2, "raman_active": false, "kinetic_energy": "Cl 80%, K 16%", "motion": "bends ZnCl₄ groups"}, {"frequency_cm-1": 136, "symmetry": "B3u (∥ a)", "relative_intensity": 62, "raman_active": false, "kinetic_energy": "K 70%, Cl 15%"}, {"frequency_cm-1": 137, "symmetry": "B2g", "relative_intensity": null, "raman_active": true, "kinetic_energy": "K 77%, Cl 23%"}, {"frequency_cm-1": 140, "symmetry": "Ag", "relative_intensity": null, "raman_active": true, "kinetic_energy": "K 48%, Cl 43%"}, {"frequency_cm-1": 142, "symmetry": "B1u (∥ c)", "relative_intensity": 4, "raman_active": false, "kinetic_energy": "Cl 61%, K 35%", "motion": "bends ZnCl₄ groups"}, {"frequency_cm-1": 149, "symmetry": "B3u (∥ a)", "relative_intensity": 27, "raman_active": false, "kinetic_energy": "Cl 54%, K 35%", "motion": "bends ZnCl₄ groups"}, {"frequency_cm-1": 150, "symmetry": "Ag", "relative_intensity": null, "raman_active": true, "kinetic_energy": "Cl 54%, K 44%"}, {"frequency_cm-1": 157, "symmetry": "B2g", "relative_intensity": null, "raman_active": true, "kinetic_energy": "Cl 51%, K 40%"}, {"frequency_cm-1": 158, "symmetry": "Ag", "relative_intensity": null, "raman_active": true, "kinetic_energy": "Cl 69%, Zn 19%", "motion": "bends ZnCl₄ groups"}, {"frequency_cm-1": 162, "symmetry": "B2g", "relative_intensity": null, "raman_active": true, "kinetic_energy": "Cl 59%, K 24%, Zn 16%", "motion": "bends ZnCl₄ groups"}, {"frequency_cm-1": 163, "symmetry": "B3u (∥ a)", "relative_intensity": 30, "raman_active": false, "kinetic_energy": "Cl 60%, K 31%", "motion": "bends ZnCl₄ groups"}, {"frequency_cm-1": 165, "symmetry": "B1u (∥ c)", "relative_intensity": 0, "raman_active": false, "kinetic_energy": "K 50%, Cl 39%"}, {"frequency_cm-1": 281, "symmetry": "Ag", "relative_intensity": null, "raman_active": true, "kinetic_energy": "Cl 71%, Zn 28%", "motion": "stretches Zn–Cl antisymmetrically"}, {"frequency_cm-1": 287, "symmetry": "B2g", "relative_intensity": null, "raman_active": true, "kinetic_energy": "Cl 73%, Zn 27%", "motion": "stretches Zn–Cl antisymmetrically"}, {"frequency_cm-1": 288, "symmetry": "B1u (∥ c)", "relative_intensity": 74, "raman_active": false, "kinetic_energy": "Cl 75%, Zn 25%", "motion": "stretches Zn–Cl antisymmetrically"}, {"frequency_cm-1": 292, "symmetry": "B3g", "relative_intensity": null, "raman_active": true, "kinetic_energy": "Cl 68%, Zn 32%", "motion": "stretches Zn–Cl antisymmetrically"}, {"frequency_cm-1": 292, "symmetry": "Au", "relative_intensity": null, "raman_active": false, "kinetic_energy": "Cl 68%, Zn 32%", "motion": "stretches Zn–Cl antisymmetrically"}, {"frequency_cm-1": 292, "symmetry": "B1g", "relative_intensity": null, "raman_active": true, "kinetic_energy": "Cl 67%, Zn 33%", "motion": "stretches Zn–Cl antisymmetrically"}, {"frequency_cm-1": 293, "symmetry": "B2u (∥ b)", "relative_intensity": 100, "raman_active": false, "kinetic_energy": "Cl 68%, Zn 32%", "motion": "stretches Zn–Cl antisymmetrically"}, {"frequency_cm-1": 298, "symmetry": "B3u (∥ a)", "relative_intensity": 0, "raman_active": false, "kinetic_energy": "Cl 91%", "motion": "stretches Zn–Cl"}, {"frequency_cm-1": 304, "symmetry": "Ag", "relative_intensity": null, "raman_active": true, "kinetic_energy": "Cl 93%", "motion": "stretches Zn–Cl"}, {"frequency_cm-1": 304, "symmetry": "B2g", "relative_intensity": null, "raman_active": true, "kinetic_energy": "Cl 93%", "motion": "stretches Zn–Cl"}, {"frequency_cm-1": 308, "symmetry": "B1u (∥ c)", "relative_intensity": 10, "raman_active": false, "kinetic_energy": "Cl 95%", "motion": "stretches Zn–Cl"}, {"frequency_cm-1": 312, "symmetry": "B3u (∥ a)", "relative_intensity": 51, "raman_active": false, "kinetic_energy": "Cl 73%, Zn 27%", "motion": "stretches Zn–Cl antisymmetrically"}, {"frequency_cm-1": 322, "symmetry": "B3u (∥ a)", "relative_intensity": 56, "raman_active": false, "kinetic_energy": "Cl 70%, Zn 29%", "motion": "stretches Zn–Cl antisymmetrically"}, {"frequency_cm-1": 324, "symmetry": "Ag", "relative_intensity": null, "raman_active": true, "kinetic_energy": "Cl 70%, Zn 30%", "motion": "stretches Zn–Cl antisymmetrically"}, {"frequency_cm-1": 325, "symmetry": "B1u (∥ c)", "relative_intensity": 3, "raman_active": false, "kinetic_energy": "Cl 65%, Zn 34%", "motion": "stretches Zn–Cl antisymmetrically"}, {"frequency_cm-1": 327, "symmetry": "B2g", "relative_intensity": null, "raman_active": true, "kinetic_energy": "Cl 67%, Zn 32%", "motion": "stretches Zn–Cl antisymmetrically"}]}}, "ground_state": {"method": "r²SCAN+rVV10", "program": "dft", "energy_above_hull_meV_per_atom": 8, "magnetic_order": "none"}, "notes_on_the_results": {"notes": ["No line or strength counts as a value, since the structure is unstable.", "The Born charges, as means over directions and each element's atoms, are 1.21 for K, 1.79 for Zn and −1.05 for Cl. A line's dipole needn't follow from the mean Born charges, since their principal values run from −1.54 to −0.78 for Cl.", "An imaginary frequency means that in r²SCAN+rVV10 the crystal would distort along that vibration. Moving the atoms along the vibration at 35i cm⁻¹ would lower the space group to P2_12_12_1.", "The polar mode at 6 cm⁻¹ is so soft that a small error in the forces would move it far.", "The remaining notes are on the crystal's structure and ground state.", "The crystal lies 8 meV per atom above another structure of this formula, in space group Pna2_1."]}, "run_times": {"this_property": ["r²SCAN+rVV10 finite-difference Γ-point phonons with their ground state (28 atoms, 18 k-points): 4.9 min on 16 vCPUs (Intel Xeon).", "r²SCAN DFPT permittivity and Born charges with their ground state (28 atoms, 18 k-points, further k-points of its own for the field's response): 34 s on 16 vCPUs (AMD EPYC).", "Together these used 88 vCPU-minutes."]}}